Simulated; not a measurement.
{"formula": "Ba2ZrS4", "space_group": "I4/mmm", "property": "the gap, split-off energies, and Rashba and valley splittings of an insulator", "method": {"name": "a study of the band edges with spin–orbit coupling, starting from the crystal as relaxed in r²SCAN+rVV10", "program": "dft", "settings": {"functional": "r2SCAN"}, "run_in": "r²SCAN with spin–orbit coupling", "as_run": ["The DFT code calculated the crystal again in r²SCAN with spin–orbit coupling, self-consistently and with no atom moved."], "in_general": "The DFT code finds the band edges self-consistently with spin–orbit coupling, on the ground state's structure. A Rashba or other linear coefficient is half the slope at which the spins' branches part, from where time reversal joins them. In r²SCAN, split-off energies lie typically 5% under the measurements in Carrier and Wei (arXiv:cond-mat/0403409). One giant Rashba splitting matches Sakano's photoemission (arXiv:1205.3005). The gaps are too narrow. The DFT code gives the levels and spins. Our own scripts take their differences and slopes, and take the crystal field out of a split-off energy by Hopfield's model."}, "notes": ["The DFT code calculated the crystal again in r²SCAN with spin–orbit coupling, self-consistently and with no atom moved.", "The crystal has an inversion, which with time reversal keeps every level twofold, so no band's spins are split."], "values": {"band_gap_with_spin–orbit_coupling_in_r²SCAN_in_eV": 0.9, "split-off_energy_of_the_valence_edge_in_r²SCAN_in_eV": null, "spin_splitting_at_the_valence_edge_in_r²SCAN_in_meV": 0, "linear_coefficient_of_the_valence_edge's_spin_splitting_in_r²SCAN_in_eV_Å": 0, "share_of_Rashba's_pattern_in_the_valence_edge's_spins_in_r²SCAN_in_%": 0, "share_of_the_valence_edge's_spins_on_one_axis_in_r²SCAN_in_%": null, "overall_share_of_the_valence_edge's_spins_on_one_axis_in_r²SCAN_in_%": null, "split-off_energy_of_the_conduction_edge_in_r²SCAN_in_eV": null, "spin_splitting_at_the_conduction_edge_in_r²SCAN_in_meV": 0, "linear_coefficient_of_the_conduction_edge's_spin_splitting_in_r²SCAN_in_eV_Å": 0, "share_of_Rashba's_pattern_in_the_conduction_edge's_spins_in_r²SCAN_in_%": 0, "share_of_the_conduction_edge's_spins_on_one_axis_in_r²SCAN_in_%": null, "overall_share_of_the_conduction_edge's_spins_on_one_axis_in_r²SCAN_in_%": null, "valley_splitting_of_the_valence_edge_in_r²SCAN_in_meV": 0}, "structure": {"cell": {"a": 4.959, "c": 15.761}, "sites": [["Ba", "4e", 0, 0, 0.3582], ["Zr", "2a", 0, 0, 0], ["S", "4c", 0, 0.5, 0], ["S", "4e", 0, 0, 0.1636]], "relaxed_in": "r²SCAN+rVV10", "starting_structure": "a calculated one from the Materials Project"}, "notes_on_the_results": {"notes": ["Band gap with the coupling: 0.90 eV, indirect, from the zone-boundary point k = (0.5, 0.5, 0) to Γ, against 0.90 eV without it. Here k is in the reciprocal axes of the conventional cell.", "Without the coupling, neither edge is a threefold level that lies clear of the other bands, so no split-off energy is given."]}, "run_times": {"this_calculation": ["r²SCAN single point, 2 runs (7 atoms): 6 s (75 k-points) and 11 s (243 k-points) on 4 vCPUs (AMD EPYC).", "r²SCAN single point with band energies, 2 runs (7 atoms, 147 k-points): 9 s (bands at 7 k-points) and 12 s (bands at 66 k-points) on 4 vCPUs (AMD EPYC).", "r²SCAN+SOC single point with band energies (7 atoms, 72 k-points, with a search for the band edges over many further k-points): 13 s on 16 vCPUs (Intel Xeon).", "Together these used 6.0 vCPU-minutes."]}}